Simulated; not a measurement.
{"material": "Hf₂Ga₃ on 6H-SiC(000-1)", "family": "contacts to silicon carbide", "design": {"semiconductor": "6H-SiC", "face": "(000-1)", "contact": "Hf2Ga3"}, "name": "Hf₂Ga₃ on 6H-SiC(000-1)", "semiconductor": "6H-SiC", "semiconductor_face": "(000-1)", "contact": "Hf2Ga3", "contact_structure": "relaxed from COD 1522706", "contact_space_group": "Fdd2", "spin": "none, so any magnetic order is left out", "terminating_element": null, "segregated_element": null, "method": "Periodic cells of alternating semiconductor and contact, each with two interfaces and its own orientation of the contact, which takes the strain. The learned potential PET-MAD chose each cell's endings and arrangement. Our DFT code then relaxed all but the semiconductor's middle in r²SCAN (PAW, 480 eV). A barrier joins r²SCAN's Fermi level to the bulk's HSE06 band edges through the electrostatic potential in that middle, with spin–orbit coupling in the valence edge. It is the named face's, and the interface energy is the mean of that face's and the opposite one's. The interface energy is against the bulk semiconductor and the strained contact, whose strain energy is the learned potential's, at the chemical potentials given, which are in the middle of any range that is left free, and against the pure element for any added atoms. That with no reservoir has each cell at the potentials that favour it least, of those that the two crystals allow. A relaxation has settled once its forces are under 0.12 eV/Å and the next step promises under 0.03 eV, or once they are under 0.35 eV/Å and two steps have gained under 0.03 eV.", "check_against_measurements": {"summary": "This method failed its comparison with measurements on such contacts. Against 8 published barriers of cleanly laid or reacted contacts on bare 6H-SiC, it was 0.39 eV off (root mean square), and 0.18 eV too high on average. Seven more, on oxygen-covered 3C-SiC, were 0.71 eV too low. Over all 15, the difference between two contacts was 0.51 eV off, which is worse than the 0.41 eV of predicting none, and had the right sign in only 12 of 23 pairs that differ by 0.2 eV or more. Most compounds, and interface energies, are unchecked. The calculated gaps are 0.11 to 0.14 eV under the measured ones in Hara's thesis (Kyoto University). So these values are this method's, and aren't known to be a real contact's.", "properties": {}}, "notes": ["with one cell, the barrier is that of the arrangement found, and another search could give a different one", "on this polar face the barrier is rough, as the potential's slope in the semiconductor's middle is followed in a straight line to the face", "every interface is clean and at 0 K; the search lets the outer 3 to 4 Å of each crystal mix, which for a reactive metal can take up most or all of the contact, as that may be only 11 Å thick", "the search is short and can miss the lowest arrangement, and the barriers have no image lowering or band bending", "the k-mesh is shifted to leave out the zone's centre, so states at a band's very edge aren't sampled; a negative barrier means that the Fermi level lies in the band, and its size is rough", "VASP supplied the band edges' small steps from the k-mesh to the true extrema, and the spin–orbit shift", "the search could add or remove outer atoms, so the element that meets the contact needn't be the one that usually ends this face"], "electron_barrier_eV": 0.49, "hole_barrier_eV": 2.42, "hse06_band_gap_eV": 2.91, "interface_energy_J_per_m2": 1.53, "interface_energy_with_no_reservoir_J_per_m2": 2.14, "values_are": "means over the cells", "cells_without_a_result": 0, "barrier_standard_error_eV": 0.27, "barrier_standard_error_is": "from the 0.27 eV by which such a contact's cells usually scatter", "chemical_potentials_against_the_elements_eV": {"Si": -0.36, "C": -0.36, "Hf": -0.7, "Ga": -0.47}, "cells": [{"contact_face": "(010)", "contact_strains_percent": [-1.4, -2.1], "area_angstrom2": 24.6, "formula": "C27Ga14Hf12Si27", "electron_barrier_eV": 0.49, "hole_barrier_eV": 2.42, "interface_energy_J_per_m2": 1.53, "rough_electron_barrier_at_the_opposite_face_eV": 0.91, "k_mesh": [6, 6, 1], "largest_force_eV_per_angstrom": 0.068, "relaxation_settled": true, "thickest_mixed_layer_angstrom": 0.0, "contact_atoms": 26, "contact_atoms_over_3.6_angstrom_from_the_semiconductors": 19, "structure_from_the_learned_potential": {"lattice_angstrom": [[4.615, 2.664, 0.0], [-4.615, 2.664, 0.0], [-0.185, 0.811, 40.926]], "species": ["Ga", "Hf", "Ga", "Ga", "Hf", "Si", "Si", "Si", "C", "C", "C", "Si", "Si", "Si", "C", "C", "C", "Si", "Si", "Si", "C", "C", "C", "Si", "Si", "Si", "C", "C", "C", "Si", "Si", "Si", "C", "C", "C", "Si", "Si", "Si", "C", "C", "C", "Si", "Si", "Si", "C", "C", "C", "Si", "Si", "Si", "C", "C", "C", "Si", "Si", "Si", "C", "C", "C", "Hf", "Hf", "Hf", "Ga", "Ga", "Hf", "Ga", "Hf", "Ga", "Ga", "Hf", "Ga", "Hf", "Ga", "Ga", "Hf", "Ga", "Hf", "Ga", "Ga", "Hf"], "cartesian_positions_angstrom": [[1.186, 3.4, -14.796], [-0.006, 0.988, -13.985], [-2.346, 2.28, -12.844], [2.372, 2.252, -12.768], [-0.007, 3.594, -12.334], [0.001, 1.69, -10.458], [-3.004, 1.819, -10.356], [3.008, 1.806, -10.344], [0.005, 3.548, -9.849], [-1.525, 0.896, -9.72], [1.521, 0.896, -9.712], [0.002, 3.549, -7.912], [-1.532, 0.892, -7.849], [1.533, 0.89, -7.845], [-1.53, 2.672, -7.252], [1.532, 2.672, -7.255], [-0.0, 5.317, -7.25], [-1.532, 2.669, -5.35], [0.001, -0.006, -5.35], [1.535, 2.669, -5.352], [1.539, 0.89, -4.726], [3.077, 3.553, -4.726], [0.002, 3.552, -4.716], [1.538, 0.888, -2.831], [3.077, 3.553, -2.831], [0.0, 3.553, -2.831], [0.0, 1.776, -2.204], [1.538, 4.441, -2.204], [-1.538, 4.441, -2.204], [0.0, 1.776, -0.317], [1.538, 4.441, -0.317], [-1.538, 4.441, -0.317], [-1.538, 2.664, 0.307], [0.0, 0.0, 0.307], [1.538, 2.664, 0.307], [-1.538, 2.664, 2.2], [0.0, 0.0, 2.2], [1.538, 2.664, 2.2], [0.0, 1.776, 2.831], [1.538, 4.441, 2.831], [-1.538, 4.441, 2.831], [-0.0, 1.775, 4.712], [1.538, 4.439, 4.712], [-1.539, 4.438, 4.712], [1.537, 0.886, 5.35], [3.077, 3.55, 5.349], [-0.0, 3.551, 5.35], [1.539, 0.885, 7.219], [-1.54, 0.885, 7.219], [-0.001, 3.55, 7.221], [1.54, 2.662, 7.854], [-0.0, -0.004, 7.857], [-1.541, 2.662, 7.856], [1.516, 2.64, 9.73], [-0.002, 0.036, 9.732], [-1.51, 2.646, 9.733], [0.0, 3.534, 10.394], [-1.532, 0.891, 10.407], [1.536, 0.892, 10.409], [1.501, 4.424, 11.95], [-1.499, 4.442, 11.997], [0.032, 1.762, 12.521], [-2.268, 3.06, 14.14], [2.337, 3.145, 14.193], [-0.04, 4.404, 15.074], [0.767, 1.639, 15.719], [-1.811, 1.949, 16.643], [2.888, 1.972, 17.429], [0.565, 3.303, 17.658], [0.525, 0.62, 18.553], [-1.461, 2.914, 19.307], [2.213, 3.078, 20.003], [-0.043, 4.442, 20.906], [-0.046, 1.775, 21.11], [-2.409, 3.076, 22.024], [3.199, 2.874, 22.766], [0.556, 3.292, 23.44], [0.612, 0.674, 24.386], [-1.687, 1.999, 24.555], [2.882, 1.927, 25.572]]}, "structure_relaxed_in_r2scan": {"lattice_angstrom": [[4.615, 2.664, 0.0], [-4.615, 2.664, 0.0], [-0.195, 0.828, 40.992]], "species": ["Ga", "Hf", "Ga", "Ga", "Hf", "Si", "Si", "Si", "C", "C", "C", "Si", "Si", "Si", "C", "C", "C", "Si", "Si", "Si", "C", "C", "C", "Si", "Si", "Si", "C", "C", "C", "Si", "Si", "Si", "C", "C", "C", "Si", "Si", "Si", "C", "C", "C", "Si", "Si", "Si", "C", "C", "C", "Si", "Si", "Si", "C", "C", "C", "Si", "Si", "Si", "C", "C", "C", "Hf", "Hf", "Hf", "Ga", "Ga", "Hf", "Ga", "Hf", "Ga", "Ga", "Hf", "Ga", "Hf", "Ga", "Ga", "Hf", "Ga", "Hf", "Ga", "Ga", "Hf"], "cartesian_positions_angstrom": [[1.198, 3.41, -14.791], [0.006, 0.949, -13.966], [-2.33, 2.263, -12.872], [2.349, 2.22, -12.792], [-0.001, 3.585, -12.315], [-0.0, 1.686, -10.462], [-2.997, 1.819, -10.374], [2.996, 1.815, -10.357], [0.003, 3.557, -9.848], [-1.529, 0.893, -9.709], [1.525, 0.891, -9.705], [0.0, 3.552, -7.916], [-1.534, 0.894, -7.849], [1.531, 0.892, -7.847], [-1.531, 2.674, -7.244], [1.531, 2.674, -7.245], [-0.002, 5.319, -7.241], [-1.533, 2.67, -5.353], [-0.001, -0.006, -5.351], [1.533, 2.67, -5.353], [1.538, 0.89, -4.719], [3.076, 3.554, -4.719], [0.0, 3.553, -4.709], [1.538, 0.888, -2.831], [3.077, 3.553, -2.831], [0.0, 3.553, -2.831], [0.0, 1.776, -2.204], [1.538, 4.441, -2.204], [-1.538, 4.441, -2.204], [0.0, 1.776, -0.317], [1.538, 4.441, -0.317], [-1.538, 4.441, -0.317], [-1.538, 2.664, 0.307], [0.0, 0.0, 0.307], [1.538, 2.664, 0.307], [-1.538, 2.664, 2.2], [0.0, 0.0, 2.2], [1.538, 2.664, 2.2], [0.0, 1.776, 2.831], [1.538, 4.441, 2.831], [-1.538, 4.441, 2.831], [-0.002, 1.775, 4.717], [1.536, 4.439, 4.717], [-1.54, 4.44, 4.717], [1.536, 0.886, 5.344], [3.075, 3.551, 5.344], [-0.002, 3.551, 5.345], [1.536, 0.885, 7.23], [-1.542, 0.885, 7.23], [-0.004, 3.55, 7.232], [1.536, 2.662, 7.851], [-0.003, -0.004, 7.852], [-1.544, 2.661, 7.852], [1.52, 2.647, 9.74], [-0.009, 0.019, 9.742], [-1.531, 2.651, 9.743], [-0.006, 3.532, 10.376], [-1.539, 0.89, 10.382], [1.526, 0.89, 10.384], [1.488, 4.432, 11.988], [-1.511, 4.448, 12.027], [-0.001, 1.771, 12.318], [-2.262, 3.047, 14.167], [2.3, 3.122, 14.226], [-0.05, 4.408, 15.108], [0.852, 1.593, 15.86], [-1.794, 1.953, 16.681], [2.917, 1.981, 17.501], [0.573, 3.312, 17.703], [0.547, 0.622, 18.63], [-1.426, 2.944, 19.373], [2.216, 3.113, 20.038], [-0.032, 4.462, 20.985], [-0.029, 1.8, 21.158], [-2.408, 3.104, 22.114], [3.231, 2.921, 22.815], [0.575, 3.29, 23.498], [0.627, 0.69, 24.472], [-1.667, 2.019, 24.628], [2.909, 1.94, 25.618]]}}], "notes_on_the_results": {"notes": ["the search could add or remove atoms at the chemical potentials given, as if from a reservoir, and the interface energy includes what that gained; had the two crystals been their only source, with pure elements left over, the same cells would give 2.14 J/m², or less if those elements reacted in turn"]}, "run_times": ["structure search with the learned potential PET-MAD (80 atoms): 479 s on 16 vCPUs (AMD EPYC).", "r²SCAN relaxation in our DFT code (80 atoms): 196 s on 16 vCPUs (Intel Xeon).", "r²SCAN single point in our DFT code (80 atoms): 247 s on 16 vCPUs (AMD EPYC)."]}